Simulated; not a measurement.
{"formula": "Ti2FeCo2IrAl2", "space_group": "P-4m2", "property": "magnetic ground state among collinear orders", "method": {"name": "r²SCAN", "program": "dft", "known_error": "On metals of V to Ni other than oxides and halides in our tests, it told rightly whether a magnet has a net moment or is an antiferromagnet in 82 of 96, made strong magnets' net moments 14% too large on average, and gave moments to 13 of 22 that have no magnetic order. Its competing phases and elements may have used any of our builds. Put on one zero, their energies agreed within 0.13 meV per atom in nine of ten, but about one magnetic run in fifty ended in another state."}, "notes": ["The moments are spins alone, and a site's is that within a sphere whose radius is about 0.4 of its atom's shortest bond.", "A label such as Co1 counts that element's sites, in the structure's order.", "The values with spin–orbit coupling rest on a further run, with no atom moved and the spins started along c. All the others leave it out.", "The polarisation is averaged over about 0.1 eV.", "Moments that are too large can reverse the polarisation's sign, as they do in iron.", "r²SCAN puts the magnetic metals Cr, Fe and Co too low in energy beside many of their compounds, so one that has been made can seem unstable, most of all where that element is among its competing phases.", "In our tests r²SCAN made most magnetic metals' net moments too large, a few by over half. A weak moment can be several times too large, and even a large one may not be real."], "caution": "Some of these results are doubtful; see the notes after them.", "structure": {"cell": {"a": 4.181, "c": 5.858}, "sites": [["Ti", "2g", 0, 0.5, 0.238], ["Fe", "1a", 0, 0, 0], ["Co", "1b", 0.5, 0.5, 0], ["Co", "1d", 0, 0, 0.5], ["Ir", "1c", 0.5, 0.5, 0.5], ["Al", "2g", 0, 0.5, 0.7553]], "relaxed_in": "r²SCAN", "starting_structure": "a calculated one from the Open Quantum Materials Database"}, "values": {"magnetic_order": "ferrimagnetic", "kind_of_order_is_decided_in_this_method": false, "net_moment_μB_per_formula_unit": 0.31, "magnetisation_T": 0.035, "site_moments_μB": {"Ti": -0.14, "Fe": 1.02, "Co1": 0.98, "Co2": -1.17, "Ir": -0.09}, "spin_polarisation_at_fermi_level_percent": 17, "with_spin_orbit": {"sizes_of_spin_moments_μB": {"Fe": 1.06, "Co": {"from": 1.01, "to": 1.14}}, "net_spin_moment_μB_per_formula_unit": 0.42}, "without_it_on_the_same_k_points": {"sizes_of_spin_moments_μB": {"Fe": 1.06, "Co": {"from": 1.02, "to": 1.14}}, "net_spin_moment_μB_per_formula_unit": 0.44}, "list_of_orders": [{"order": "the ground state's order (spins opposed in none of the Co1–Fe pairs at 2.94 Å, all of the Co2–Fe pairs at 2.97 Å and none of the Fe–Fe pairs at 4.15 Å)", "energy_meV_per_magnetic_atom": -31}, {"order": "spins opposed in half of the Co1–Fe pairs at 2.94 Å, none of the Co2–Fe pairs at 2.97 Å and all of the Fe–Fe pairs at 4.15 Å", "energy_meV_per_magnetic_atom": -30}, {"order": "Co opposed to Fe (spins opposed in all of the Co1–Fe pairs at 2.94 Å, all of the Co2–Fe pairs at 2.97 Å and none of the Fe–Fe pairs at 4.15 Å) (0.6 μB on Fe)", "energy_meV_per_magnetic_atom": 0}]}, "ground_state": {"method": "r²SCAN", "program": "dft", "energy_above_hull_meV_per_atom": 24}, "notes_on_the_results": {"notes": ["By their coarse meshes of k-points, the list's energies can be several meV off.", "The magnetic order is undecided, since the lowest states are too close to rank with confidence. One of them has opposed spins and no net moment, and the values are for another. Spins are opposed in all of the Co2–Fe pairs at 2.93 Å and in none of the Co1–Fe pairs at 2.96 Å.", "This is the lowest state found from 19 collinear starts. The list's distances and energies, per Fe or Co atom, are from rougher runs with fewer k-points, on the structure relaxed from parallel spins. With the two compared states relaxed and with the full k-points, this state lies 32 meV per Fe or Co atom below the state that parallel spins led to. Some spins of a parallel start turned over by themselves, so there is no relaxed parallel state to compare with. The list leaves out further states, from +9.7 up."]}}